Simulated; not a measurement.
{"formula": "Cs2KYCl6", "space_group": "P2_1/c", "property": "electric field gradients and quadrupole couplings", "method": {"name": "r²SCAN+rVV10", "program": "dft", "known_error": "In our tests on 74 crystals, 83 quadrupole couplings of various elements lay typically 10% from the measured ones, and within 25% four times in five, though small ones can be far off."}, "notes": ["The gradients are for atoms at rest. Vzz is the tensor's principal value of largest size. A coupling is the size of eQVzz/h, for the isotope's tabulated quadrupole moment Q (Stone, IAEA, INDC(NDS)-0833, 2021). A site's number counts its element's sites in the structure's order.", "The remaining notes are on the crystal's structure and ground state.", "The gap of a halide in r²SCAN+rVV10 is typically 25 to 35% too narrow, by our tests."], "caution": "The crystal's structure or ground state is in some doubt; see the notes after the results.", "values": {"sites": {"Cs": {"Vzz_1e21_V_per_m2": 3.0, "asymmetry": 0.66, "isotope": "133Cs", "quadrupole_coupling_size_MHz": 0.249, "highest_NQR_line_MHz": 0.051}, "K": {"Vzz_1e21_V_per_m2": -0.182, "asymmetry": 0.79, "isotope": "39K", "quadrupole_coupling_size_MHz": 0.265, "highest_NQR_line_MHz": 0.146}, "Y": {"Vzz_1e21_V_per_m2": 0.3, "asymmetry": 0.79}, "Cl1": {"Vzz_1e21_V_per_m2": 2.91, "asymmetry": 0.09, "Vzz_axis": "towards a neighbouring Y", "isotope": "35Cl", "quadrupole_coupling_size_MHz": 5.75, "highest_NQR_line_MHz": 2.88}, "Cl2": {"Vzz_1e21_V_per_m2": 2.92, "asymmetry": 0.31, "Vzz_axis": "towards a neighbouring Y", "isotope": "35Cl", "quadrupole_coupling_size_MHz": 5.77, "highest_NQR_line_MHz": 2.93}, "Cl3": {"Vzz_1e21_V_per_m2": 3.05, "asymmetry": 0.32, "Vzz_axis": "towards a neighbouring Y", "isotope": "35Cl", "quadrupole_coupling_size_MHz": 6.03, "highest_NQR_line_MHz": 3.06}}}, "structure": {"cell": {"a": 7.731, "b": 7.849, "c": 13.54, "beta": 124.96}, "sites": [["Cs", "4e", 0.2602, 0.0435, 0.7501], ["K", "2a", 0, 0, 0], ["Y", "2d", 0.5, 0, 0.5], ["Cl", "4e", 0.2096, 0.0063, 0.2665], ["Cl", "4e", 0.2542, 0.6911, 0.0301], ["Cl", "4e", 0.339, 0.2244, 0.0283]], "relaxed_in": "r²SCAN+rVV10", "starting_structure": "a calculated one from the Alexandria database"}, "ground_state": {"method": "r²SCAN+rVV10", "program": "dft", "energy_above_hull_meV_per_atom": 2, "magnetic_order": "none"}, "notes_on_the_results": {"notes": ["By Löwdin's projections, Cl1's p orbital along the axis of Vzz holds 1.81 electrons, and the two across it 1.86 each on average; Cl2's p orbital along the axis of Vzz holds 1.82 electrons, and the two across it 1.86 each on average; Cl3's p orbital along the axis of Vzz holds 1.81 electrons, and the two across it 1.86 each on average. These counts move charge from anions to cations, so they compare only between sites with like neighbours, and to about 0.03 electron. In our tests an imbalance of under 0.2 electron followed the gradient poorly.", "The remaining notes are on the crystal's structure and ground state.", "Learned potentials relaxed some other structures of this formula and put them higher, and DFT didn't calculate them, so one may still be lower."]}, "run_times": {"this_property": ["r²SCAN+rVV10 single point with electric field gradients (20 atoms, 75 k-points): 19 s on 16 vCPUs (Intel Xeon).", "r²SCAN+rVV10 single point (20 atoms, 75 k-points): 19 s on 16 vCPUs (Intel Xeon).", "Together these used 10 vCPU-minutes."]}}